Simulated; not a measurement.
{"formula": "Hf3TiN4", "space_group": "Pm-3m", "property": "electron–phonon coupling and superconductivity", "method": {"name": "An attempt at harmonic phonons and their coupling to the electrons by linear response in r²SCAN, without spin–orbit coupling, and then at the isotropic Eliashberg equations, with an assumed μ* of 0.13, the conventional value (arXiv:cond-mat/9604124), which we take at the phonons' root mean square energy", "program": "dft", "known_error": "In our tests on 39 superconductors it gave 0.3 to 5.5 times the measured transition temperature, and typically 1.3 times, on 20 its λ was typically 1.5 times the value inferred from experiment, and a few metals that hardly superconduct, or don't, got transitions of up to 12 K."}, "notes": ["The DFT code relaxed the crystal again in r²SCAN, where its volume is the same. Linear response gave its harmonic phonons and their coupling to the electrons, on a mesh that stands for a supercell 13 Å wide. The electrons' smearing of 0.4 eV, with which the phonons were calculated, can hide a weak charge-density wave."], "caution": "Some of these results are doubtful; see the notes after them.", "structure": {"cell": {"a": 4.469}, "sites": [["Hf", "3c", 0, 0.5, 0.5], ["Ti", "1a", 0, 0, 0], ["N", "1b", 0.5, 0.5, 0.5], ["N", "3d", 0.5, 0, 0]], "relaxed_in": "r²SCAN", "starting_structure": "an ordered model of a disordered alloy, made by putting other elements into a structure from the Materials Project or the Crystallography Open Database and relaxing it with the learned potential PET-OMat"}, "values": {"electron_phonon_coupling_lambda": null, "superconducting_temperature_K": null}, "ground_state": {"method": "r²SCAN", "program": "dft", "energy_above_hull_meV_per_atom": 42, "magnetic_order": "antiferromagnetic"}, "notes_on_the_results": {"notes": ["No value is given. The ground state has moments, which a run in PBEsol didn't keep, and this calculation is of the crystal without them.", "The run's numbers follow all the same. They may be far off.", "Coupling: λ = 1.04, with 0.36 states per eV per atom at r²SCAN's Fermi level. The phonons that couple have a logarithmic mean of 22.0 meV and a root mean square of 32.4 meV, so λ⟨ω²⟩ = 1098 meV². That product goes inversely as the mass of the atoms that move, so it weighs light atoms most, and compares the strength of scattering only between crystals of like masses. The highest phonon is 70.7 meV.", "Phonons under 17.8 meV give half of λ. By wavevector, the 39% of the zone that couples most strongly gives half. The three lowest of the 24 branches give 24%. By the atoms that move, Hf gives 0.56, Ti gives 0.26 and N gives 0.23.", "Transition: the isotropic Eliashberg equations give 15.6 K with an assumed repulsion of μ* = 0.13 at the phonons' root mean square energy, 18.7 K with 0.10 and 12.9 K with 0.16. McMillan's formula gives 16.4 K, and Allen and Dynes's 17.6 K.", "The anisotropic equations, which let the gap vary over the Fermi surface as it can in a clean crystal, and follow the density of states away from the Fermi level, give 16.3 K. At a quarter of that temperature, the middle 90% of the states at the Fermi level have gaps of 1.89 to 3.05 meV, a spread of 43% of their mean.", "The coupling makes the electrons 1 + λ = 2.04 times as heavy, and with that their heat capacity over the temperature is γ = 13.99 mJ/(mol K²) per formula unit. The bands alone give a plasma energy of E = 8.3 eV and a Fermi speed of v = 0.90 × 10⁶ m/s, in the mean over directions. Without defects, the London penetration depth is then ħc√(1 + λ)/E = 34 nm. Mitrović's fit gives a superconducting gap of Δ = 2.61 meV for the isotropic transition, and so a coherence length of ħv/(πΔ(1 + λ)) = 35.3 nm.", "With an eighth of the points on the mesh for the Fermi surface, λ comes out 6% lower, and the transition 1.6 K lower. That is usually mostly the coarser mesh's own error, and no error bar. The full mesh's density of states is within 3% of the converged one. The phonons' own mesh wasn't refined. The phonons were calculated directly at none of the wavevectors that would double the primitive cell, so an instability there could be missed.", "The remaining notes are on the crystal's structure and ground state.", "Only some starts reach its moments, and DFT often gives such a metal moments that the real one lacks, so this one's may not be real.", "Relaxing the crystal in its magnetic order failed or led to another order, so its structure is not its own minimum."]}, "run_times": {"this_property": ["r²SCAN single point, 2 runs (8 atoms): 6 s (5×5×5 k-mesh) and 7 s (11×11×11 k-mesh) on 4 vCPUs (AMD EPYC).", "r²SCAN relaxation (8 atoms, 500 k-points, 2 steps): 4 s on 4 vCPUs (AMD EPYC).", "r²SCAN DFPT electron–phonon coupling with its ground state, Boltzmann resistivity and Eliashberg equations (8 atoms, 6×6×6 k-mesh, 3×3×3 q-mesh, 18×18×18 fine k- and q-mesh): 34 min on 16 vCPUs (AMD EPYC).", "Together these used 9.0 vCPU-hours."]}}